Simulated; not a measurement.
{"formula": "Mo2AsP", "space_group": "Imm2", "property": "electric field gradients and quadrupole couplings", "method": {"name": "r²SCAN", "program": "dft", "known_error": "In our tests on 74 crystals, 83 quadrupole couplings of various elements lay typically 10% from the measured ones, and within 25% four times in five, though small ones can be far off."}, "notes": ["The gradients are for atoms at rest. Vzz is the tensor's principal value of largest size. A coupling is the size of eQVzz/h, for the isotope's tabulated quadrupole moment Q (Stone, IAEA, INDC(NDS)-0833, 2021). A site's number counts its element's sites in the structure's order."], "caution": "Some of these results are doubtful; see the notes after them.", "structure": {"cell": {"a": 3.27, "b": 3.272, "c": 11.453}, "sites": [["Mo", "2a", 0, 0, 0], ["Mo", "2b", 0, 0.5, 0.2631], ["As", "2a", 0, 0, 0.5891], ["P", "2b", 0, 0.5, 0.8398]], "relaxed_in": "r²SCAN", "starting_structure": "a calculated one from the Alexandria database"}, "values": {"sites": {"Mo1": {"Vzz_1e21_V_per_m2": 0.95, "asymmetry": 0.75, "isotope": "95Mo", "quadrupole_coupling_size_MHz": 0.506, "highest_NQR_line_MHz": 0.14}, "Mo2": {"Vzz_1e21_V_per_m2": 4.05, "asymmetry": 0.72, "isotope": "95Mo", "quadrupole_coupling_size_MHz": 2.16, "highest_NQR_line_MHz": 0.597}, "As": {"Vzz_1e21_V_per_m2": -3.17, "asymmetry": 0.39, "Vzz_axis": "along a", "isotope": "75As", "quadrupole_coupling_size_MHz": 23.8, "highest_NQR_line_MHz": 12.2}, "P": {"Vzz_1e21_V_per_m2": 0.95, "asymmetry": 0.69}}}, "ground_state": {"method": "r²SCAN", "program": "dft", "energy_above_hull_meV_per_atom": 68, "magnetic_order": "none"}, "notes_on_the_results": {"notes": ["By Löwdin's projections, As's p orbital along the axis of Vzz holds 1.19 electrons, and the two across it 1.15 each on average. These counts move charge from anions to cations, so they compare only between sites with like neighbours, and to about 0.03 electron. In our tests an imbalance of under 0.2 electron followed the gradient poorly.", "At Mo1, Mo2 and P, a coarser mesh of k-points may change the gradient by up to a quarter, or by 0.04 × 10²¹ V/m² where it is small."]}, "run_times": {"this_property": ["r²SCAN single point with electric field gradients, 2 runs (4 atoms): 9 s (6,561 k-points) and 30 s (18,432 k-points) on 16 vCPUs (AMD EPYC).", "r²SCAN single point (4 atoms, 3,200 k-points): 43 s on 4 vCPUs (AMD EPYC).", "Together these used 13 vCPU-minutes."]}}